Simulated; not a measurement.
{"formula": "La2Mg4PdAg", "space_group": "Amm2", "property": "orbital make-up of the electronic states", "method": {"name": "r²SCAN, with Löwdin's projections of the states", "program": "our DFT code", "known_error": "In our tests on 61 crystals, our DFT code and VASP agreed within 0.05 eV on a centre and 1 point on a share nine times in ten, but another choice of orbitals often changes a share by 10 to 60% of itself, and typically moves a centre by 0.1 eV, or by 0.3 for an early metal's d and 0.7 for a metal's p."}, "notes": ["Our DFT code projects the states on free atoms' orbitals, made orthogonal by Löwdin's method, and our own script averages over energy, so counts and shares are approximate.", "A shell's centre is the mean energy of the middle 80% of its filled states, over all its element's atoms, and its marks are the means around their 10% and 90% points. Its count includes its share of the bonds, so a formally empty shell has one too.", "Energies are from the Fermi level, and states are counted down to −12 eV, or −17 for La 5d. A shell may have gaps between its marks, so its centre is a mean and needn't be a level. Weight in a distant band can pull a mark far out, and the centre too.", "Densities of states are of both spins, and are converged to about 5%, except beside narrow peaks and in dips. Those at the Fermi level are averaged over about 0.1 eV, so beside a steep edge they take in its tail.", "The rest of the states lies in shells that aren't named, such as most elements' outer s, or in no orbital, as between the atoms. Most metals' empty p shells aren't projected on, so their neighbours' counts and shares take in part of that weight.", "The d shell of La is wide enough to take in part of the neighbours' states, so its weight in the filled states and at the Fermi level can be too high.", "The f shell of La is empty in the free atom, so its count is mixed in from other states, and its weight in the filled states and at the Fermi level depends much on the projection."], "structure": {"cell": {"a": 8.306, "b": 4.49, "c": 10.54}, "sites": [["La", "2a", 0, 0, 0], ["La", "2b", 0.5, 0, 0.1155], ["Mg", "4c", 0.1896, 0, 0.7101], ["Mg", "4c", 0.2984, 0, 0.4047], ["Pd", "2a", 0, 0, 0.2786], ["Ag", "2b", 0.5, 0, 0.8284]], "relaxed_in": "r²SCAN", "starting_structure": "a calculated one from the Open Quantum Materials Database"}, "values": {"filled_shells": {"La 5d": {"electrons_per_atom": 2.7, "centre_eV": -1.64, "lower_mark_eV": -4.2, "upper_mark_eV": -0.2}, "La 4f": {"electrons_per_atom": 0.1, "centre_eV": -1.34, "lower_mark_eV": -4.1, "upper_mark_eV": -0.2}, "Pd 4d": {"electrons_per_atom": 9.5, "centre_eV": -3.32, "lower_mark_eV": -3.8, "upper_mark_eV": -2.6}, "Ag 4d": {"electrons_per_atom": 9.8, "centre_eV": -5.56, "lower_mark_eV": -5.7, "upper_mark_eV": -5.3}}, "states_at_the_fermi_level_per_eV_per_atom": 0.5, "mean_states_per_eV_per_atom_in_ranges_from_the_fermi_level": {"−1.5 to 0 eV": 0.54, "−0.3 to 0 eV": 0.52, "0 to 0.3 eV": 0.55, "0 to 1.5 eV": 0.78}, "shares_at_the_fermi_level_percent": {"La 5d": 55, "La 4f": 4, "Pd 4d": 2, "Ag 4d": 1, "the rest": 38}, "states_at_the_fermi_level_per_eV_per_atom_of_its_element": {"La 5d": 1.1, "La 4f": 0.091, "Pd 4d": 0.089, "Ag 4d": 0.027}}, "ground_state": {"method": "r²SCAN", "program": "our DFT code", "energy_above_hull_meV_per_atom": 2, "magnetic_order": "none"}, "notes_on_the_results": {"notes": ["Within 1.5 eV of the Fermi level the density of states, per eV and atom and averaged over about 0.1 eV, is highest (1.41) at the upper end of that range. Within 1.5 eV of the Fermi level it is lowest (0.42) at the lower end of that range."]}, "run_times": {"this_property": ["Our DFT code, r²SCAN single point with density of states (8 atoms, 405 k-points, 2,048-point k-mesh for the density of states): 53 s on 16 vCPUs (AMD EPYC)."]}}